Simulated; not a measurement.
{"formula": "Na4Au2SbAs", "space_group": "Amm2", "property": "band gap", "method": {"name": "HSE06, without phonons or spin–orbit coupling, but for the values that name the coupling", "program": "dft", "known_error": "In our tests on 27 semiconductors to which it gave under 1 eV, HSE06 missed the measured gap by 0.2 eV on average."}, "notes": ["The change that spin–orbit coupling makes to the gap is from HSE06 made self-consistent with it.", "In our tests on 16 gaps under 4 eV, HSE06 with the coupling was 0.2 eV narrower than measured on average, and it can be 1 eV narrower in an ionic crystal.", "Coordinates of k are in the reciprocal axes of the conventional cell."], "structure": {"cell": {"a": 5.787, "b": 9.046, "c": 7.357}, "sites": [["Na", "4d", 0, 0.1744, 0], ["Na", "4e", 0.5, 0.184, 0.3133], ["Au", "4c", 0.2514, 0, 0.677], ["Sb", "2a", 0, 0, 0.3714], ["As", "2b", 0.5, 0, 0.9565]], "relaxed_in": "r²SCAN", "starting_structure": "a calculated one from the Open Quantum Materials Database"}, "values": {"band_gap_eV": 0.75, "gap_type": "direct", "valence_top_at": "zone-boundary point k = (0, 1, 0)", "conduction_bottom_at": "zone-boundary point k = (0, 1, 0)", "least_direct_gap_eV": 0.75, "band_gap_with_spin_orbit_eV": 0.62, "gap_type_with_spin_orbit": "indirect, but nearly direct", "least_direct_gap_with_spin_orbit_eV": 0.65}, "ground_state": {"method": "r²SCAN", "program": "dft", "energy_above_hull_meV_per_atom": 5, "band_gap_eV": 0.58, "band_gap_with_spin_orbit_eV": 0.43, "magnetic_order": "none"}, "notes_on_the_results": {"notes": ["The conduction bands are as low at Γ, to within 0.01 eV.", "The coupling changes the ground state's gap by at most a third, and on average narrows its direct gaps by under a third of the least one, so the bands are taken not to be inverted by it."]}, "run_times": {"this_property": ["HSE06 single point with band energies, 2 runs (8 atoms): 17 s (105 k-points, bands at 6 k-points) and 21 s (64 k-points, bands at 3 k-points) on 16 vCPUs.", "HSE06+SOC single point with band energies (8 atoms, 64 k-points, bands at 1 k-point): 86 s on 16 vCPUs (AMD EPYC).", "Together these used 33 vCPU-minutes."]}}